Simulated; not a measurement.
{"formula": "Ca2Ga2O5", "space_group": "Ima2", "property": "vacancy", "of": {"defect": "Ga vacancy", "site": ["Ga", "4b", 0.25, 0.5707, 0.0353], "charge": 0}, "method": {"name": "r²SCAN supercell, relaxed in a fixed cell", "program": "dft", "known_error": "In 25 pure metals the vacancy's energy was 0.3 eV from the measured one on average and up to 1.1 eV off, and five vacancies other than O's in compounds with a gap were 0.2 to 1.1 eV too low; no alloy or metallic compound was checked, and of magnetic compounds only two oxides, whose O vacancies were 0.3 and 0.9 eV too high."}, "notes": ["It is in a supercell of 90 atoms that repeats every 11.2 Å.", "In the compound the chemical potential of Ga is at most its element's, and wherever it is lower, the vacancy costs less by as much.", "Only the neutral defect was calculated, though in a crystal with a gap a charged one may cost less.", "An element's sites are numbered in the order in which the structure lists them.", "The remaining notes are on the crystal's structure and ground state.", "The gap in r²SCAN is typically 20 to 30% too narrow, by our tests."], "values": {"formation_energy_with_its_atom_put_in_its_element_eV": 7.3, "the_same_with_no_atom_moved_eV": 9.97, "element_as": "α-Ga (space group Cmce)", "change_of_net_moment_muB": 1.0}, "structure": {"cell": {"a": 14.58, "b": 5.571, "c": 5.352}, "sites": [["Ca", "8c", 0.1071, 0.0276, 0], ["Ga", "4a", 0, 0, 0.4883], ["Ga", "4b", 0.25, 0.5707, 0.0353], ["O", "4b", 0.25, 0.6237, 0.3853], ["O", "8c", 0.0142, 0.7457, 0.24], ["O", "8c", 0.1411, 0.0701, 0.4578]], "relaxed_in": "r²SCAN", "starting_structure": "a calculated one from the Materials Project"}, "ground_state": {"method": "r²SCAN", "program": "dft", "energy_above_hull_meV_per_atom": 9, "magnetic_order": "none"}, "notes_on_the_results": {"notes": ["Of the sites that DFT relaxed, the cheapest is Ga2.", "Relaxing moves the nearest atoms: 4 O by between 0.27 Å inwards and 0.50 Å outwards. That counts only the distance from the site, and the whole move is up to 1.07 Å. The distances that shorten by 0.4 Å or more, to under 3.6 Å, are 1 O–O from 3.17 to 1.33 Å, 2 Ca–O from 4.31 to 3.41 Å, 2 Ca–O from 4.42 to 3.42 Å, 1 Ga–O from 3.49 to 2.96 Å, 2 Ga–O from 3.93 to 3.17 Å, 2 O–O from 3.49 to 2.92 Å and 2 more, which may include new bonds.", "The crystal's gap in r²SCAN is 3.00 eV, and the vacancy leaves 1.0 electrons in it, about 0.4 eV above the valence band, and 1.0 empty states in it, about 1.6 eV above the valence band.", "A learned potential (PET-OMat) gave DFT its first guesses. It also pushed the atoms around this vacancy to look for other minima, and the lowest that it reached in that way led DFT to the form that counts. Such a search can miss a still lower one. Eight further starting structures for DFT had a new bond between two of the vacancy's anions. Those gave no clearly lower form. Also relaxed: Ga1 from a pushed guess, 0.94 eV higher (its largest move is O's 0.70 Å and its shortest new contact is O–O at 1.51 Å); Ga1 from its first guess, 1.06 eV higher (its largest move is Ca's 0.45 Å and its shortest new contact is Ca–O at 2.53 Å); Ga1 from a starting structure with bonded anions, 1.10 eV higher (its largest move is O's 1.02 Å and its shortest new contact is O–O at 1.35 Å); Ga2 from a starting structure with bonded anions, 1.31 eV higher; Ga2 from its first guess, 1.53 eV higher; Ga2 from a starting structure with bonded anions, 1.67 eV higher; Ga1 from a starting structure with bonded anions, 1.72 eV higher; Ga1 from a starting structure with bonded anions, 2.04 eV higher; Ga2 from a starting structure with bonded anions, 3.07 eV higher."]}, "run_times": {"this_property": ["The learned potential PET-OMat, relaxations of a supercell with a vacancy (89 atoms, 2 defect positions): 2.0 min on 16 vCPUs (AMD EPYC).", "r²SCAN relaxation in a fixed cell, 29 runs (8 k-points): from 43 s (89 atoms, 7 steps) to 5.5 min (89 atoms, spin-polarised, 18 steps) on 16 vCPUs (AMD EPYC), summing to 55 min.", "r²SCAN single point, 33 runs (89 atoms, spin-polarised): from 41 s to 94 s (both of those: 8 k-points) on 16 vCPUs, summing to 34 min.", "r²SCAN single point, 2 runs (18 atoms): 18 s (40 k-points) and 22 s (80 k-points) on 4 vCPUs (AMD EPYC).", "Together these used 24 vCPU-hours.", "Its runs, timed or not, include those on the perfect crystal, but not any shared ones behind its element's energy."]}}